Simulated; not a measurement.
{"formula": "SnSeCl", "space_group": "P-1", "property": "relaxed structure and formation energy", "method": {"name": "r²SCAN+rVV10", "program": "dft", "known_error": "On layered crystals in our tests, it missed measured formation enthalpies by 0.08 eV per atom and volumes by 1.9% on average. Its competing phases and elements may have used any of our builds. Put on one zero, their energies agreed within 0.13 meV per atom in nine of ten, but about one magnetic run in fifty ended in another state."}, "notes": ["The values with spin–orbit coupling rest on a further run, with no atom moved. All the others leave it out.", "The hull is built from a list of measured and predicted phases of these elements, in the same method. Most of those were relaxed by a learned potential and then loosely by DFT, which in a few left the potential's cell as it was.", "A label such as Sn1 counts that element's sites, in the structure's order.", "Our list of phases has no other structure of this formula, so none was compared.", "The gap in r²SCAN+rVV10 is typically 20 to 30% too narrow, by our tests."], "caution": "Some of these results are doubtful; see the notes after them.", "values": {"formation_energy_eV_per_atom": -0.738, "energy_above_hull_meV_per_atom": 93, "cohesive_energy_eV_per_atom": 3.23, "band_gap_eV": 1.58, "gap_is_direct": false, "least_direct_gap_eV": 1.8, "density_g_per_cm3": 4.09, "volume_Å3_per_atom": 31.51, "magnetic_order": "none", "formation_energy_with_spin_orbit_eV_per_atom": -0.732, "band_gap_with_spin_orbit_eV": 1.58, "least_direct_gap_with_spin_orbit_eV": 1.8, "dimensions_of_bonding": 2, "is_polar": false, "nearest_neighbours_Å": {"Sn–Cl": 2.39, "Sn–Se": 2.47}, "neighbours": {"Sn1": "1 Cl at 2.39 Å and 3 Se (1 at 2.47, 1 at 2.55 and 1 at 2.56 Å) [SnClSe₃ tetrahedron, angles 97 to 123°]", "Sn2": "2 Cl at 2.51 and 2.93 Å and 3 Se (1 at 2.85, 1 at 2.98 and 1 at 3.32 Å) [1 more Cl at 3.51 Å]", "Se1": "3 Sn (1 at 2.55, 1 at 2.56 and 1 at 3.32 Å, the nearest two 83° apart)", "Se2": "3 Sn (1 at 2.47, 1 at 2.85 and 1 at 2.98 Å)", "Cl1": "2 Sn at 2.51 and 2.93 Å (100° apart)", "Cl2": "1 Sn at 2.39 Å"}, "shortest_distances_of_other_pairs_Å": {"Sn–Sn": 3.37}, "lowest_mixture_of_other_formulas": [{"formula": "SnCl2", "space_group": "Pnma", "share_of_atoms": 0.5, "formation_energy_eV_per_atom": -1.218, "structure_is_from": "the Materials Project"}, {"formula": "SnSe2", "space_group": "P-3m1", "share_of_atoms": 0.5, "formation_energy_eV_per_atom": -0.443, "structure_is_from": "the Materials Project"}], "energy_above_that_mixture_meV_per_atom": 93}, "structure": {"cell": {"a": 7.302, "b": 6.561, "c": 8.476, "alpha": 105.96, "beta": 104.14, "gamma": 88.66}, "sites": [["Sn", "2i", 0.2137, 0.1215, 0.1011], ["Sn", "2i", 0.2849, 0.5236, 0.6328], ["Se", "2i", 0.1121, 0.7289, 0.9682], ["Se", "2i", 0.4157, 0.1955, 0.3931], ["Cl", "2i", 0.0778, 0.7056, 0.4344], ["Cl", "2i", 0.3848, 0.2231, 0.9259]], "relaxed_in": "r²SCAN+rVV10", "before_relaxation": {"source": "a calculated one from the Alexandria database", "space_group": "P-1", "cell": {"a": 7.415, "b": 7.425, "c": 8.545, "alpha": 107.34, "beta": 101.53, "gamma": 92.95}, "sites": [["Sn", "2i", 0.2095, 0.1281, 0.1075], ["Sn", "2i", 0.2862, 0.5299, 0.6288], ["Se", "2i", 0.1161, 0.7673, 0.9564], ["Se", "2i", 0.413, 0.2113, 0.3989], ["Cl", "2i", 0.1039, 0.6519, 0.4062], ["Cl", "2i", 0.3863, 0.2437, 0.9431]]}}, "notes_on_the_results": {"notes": ["DFT reaches this structure both by itself and after a learned potential has taken the relaxation's first steps. No distortion of lower symmetry was looked for, except any that an order of spins or orbitals brings, so the crystal may be unstable against one.", "The crystal's relaxation moved far from the starting structure.", "Through its 3 Se and 1 Cl, Sn1 shares an edge with 1 Sn, and corners with 4 Sn (Sn–Se–Sn 99 to 114°). Through its 3 Se and 2 Cl, Sn2 shares edges with 2 Sn, and corners with 4 Sn (Sn–Se–Sn 99 to 114°).", "The strongest bonds, judged by their lengths, form layers, and the shortest contact between those is Sn–Cl at 3.51 Å.", "The formation energy is relative to grey Sn, trigonal Se and Cl₂ molecules.", "No moments survive from a start with parallel spins.", "The band gap is indirect, from a point near k = (0.29, 0.37, −0.46) to a point near k = (0, −0.3, 0.06). The least direct gap lies at a point near k = (0.07, 0.4, −0.31). Here k is in the reciprocal axes of the conventional cell."]}, "run_times": {"relaxation_and_ground_state": ["The learned potential PET-MAD, first guess at the structure, which DFT may not use (12 atoms): 13 s on 4 vCPUs (AMD EPYC).", "r²SCAN+rVV10 single point, 2 runs (12 atoms, spin-polarised): 11 s (3×3×3 k-mesh) and 17 s (36 k-points) on 16 vCPUs (Intel Xeon).", "r²SCAN+rVV10 single point (12 atoms, 18 k-points): 12 s on 4 vCPUs (Intel Xeon).", "r²SCAN+rVV10 relaxation, 4 runs (12 atoms): from 10 s (18 k-points, 6 steps) to 22 s (18 k-points, 12 steps) on 16 vCPUs (Intel Xeon), summing to 72 s.", "r²SCAN+rVV10 single point with band energies, 4 runs (12 atoms, 36 k-points): from 10 s (bands at 30 k-points) to 21 s (bands at 118 k-points) on 16 vCPUs (Intel Xeon), summing to 55 s.", "r²SCAN+rVV10+SOC single point with band energies (12 atoms, 18 k-points, bands at 15 k-points): 27 s on 16 vCPUs (Intel Xeon).", "Together these used 50 vCPU-minutes."]}}